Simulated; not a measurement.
{"material": "MoSeTe on PtTeSe", "family": "stacked monolayers of transition-metal dichalcogenides", "design": {"first": "PtTeSe", "second": "MoSeTe"}, "what": "The band offsets of one monolayer on another. The barrier for an electron is the second sheet's conduction edge less the first's, and for a hole the first's valence edge less the second's. Where a sheet's two faces are of different elements, the one named last faces the other sheet. A polar sheet's free structure may be given either way up. No sheet's stability was tested. Structures are Cartesian, in Å.", "method": "Each free sheet is relaxed in r²SCAN+rVV10 within its structure type, after a rough relaxation in PBEsol. Its band edges against the vacuum are HSE06's, with r²SCAN's shift by spin–orbit coupling. A slightly strained common cell, relaxed in r²SCAN+rVV10, adds the dipole that joining makes. It stands for a twisted or incommensurate stack, on which the spacing and binding depend. The sheets' mixing of states and screening of each other are left out, as are excitons, and an alloy is one ordered cell. All is in VASP, without spin polarisation.", "check_against_measurements": {"summary": "Five measured barriers for electrons, all between dichalcogenides of Mo, W or Pt, were missed by 0.07 eV on average, and the difference between two that share a sheet by 0.13 eV, against 0.29 for predicting no change. Three are differences of excitons' energies that neglect their binding, so are probably too small (Baranowski 2017, Catanzaro 2023, Zhao 2024), one is converted from a valence offset (Li 2021, with Goryca 2019's gaps), and the only one from tunnelling spectra was missed by 0.26 eV (Zhang 2025). No polar sheet, no sheet of Zr, Hf or Pd, and no gap or binding energy was checked.", "properties": {"barrier for electrons": {"bar": "missed, with only five measured junctions and four independent changes, where it asks for six of each (their error in a change was 0.13 eV, against 0.29 for predicting none)", "least_change_taken_as_resolved": "0.3 eV"}}, "failed": {"barrier for holes": "an error in a change of 1.12 eV, against a bar of 0.35 and 1.07 for predicting no change, mostly through three doubtful measurements among nine"}}, "first": {"name": "PtTeSe", "formula": "PtTeSe", "structure_type": "octahedra, like CdI₂", "edges_against_the_facing_vacuum_eV": {"r2SCAN": {"valence": -5.848, "conduction": -4.722}, "HSE06": {"valence": -5.997, "conduction": -4.565}, "HSE06_with_spin_orbit_shift": {"valence": -5.727, "conduction": -4.596}}, "edges_in_this_cell's_zone": ["Γ", "0.82 Å⁻¹ from Γ"], "gap_eV": 1.131, "least_direct_gap_eV": 1.656, "vacuum_rise_from_far_to_facing_side_eV": 0.883, "before_relaxing": {"symbols": ["Se", "Pt", "Te"], "cell": [[3.6608, 0.0, 0.0], [-1.8304, 3.170346, 0.0], [0.0, 0.0, 17.188142]], "positions": [[-0.0, 2.113564, 7.0], [0.0, 0.0, 8.444454], [1.8304, 1.056782, 10.188142]]}, "relaxed": {"symbols": ["Se", "Pt", "Te"], "cell": [[3.832608, 0.0, 0.0], [-1.916304, 3.319136, 0.0], [0.0, 0.0, 16.727501]], "positions": [[-0.0, 2.212757, 7.0], [-0.0, 0.0, 8.309944], [1.916304, 1.106379, 9.727501]]}}, "second": {"name": "MoSeTe", "formula": "MoTeSe", "structure_type": "trigonal prisms, like MoS₂", "edges_against_the_facing_vacuum_eV": {"r2SCAN": {"valence": -4.926, "conduction": -3.547}, "HSE06": {"valence": -5.104, "conduction": -3.388}, "HSE06_with_spin_orbit_shift": {"valence": -4.988, "conduction": -3.395}}, "edges_in_this_cell's_zone": ["K", "K"], "gap_eV": 1.592, "least_direct_gap_eV": 1.592, "vacuum_rise_from_far_to_facing_side_eV": -0.82, "before_relaxing": {"symbols": ["Se", "Mo", "Te"], "cell": [[3.3536, 0.0, 0.0], [-1.6768, 2.904303, 0.0], [0.0, 0.0, 17.613473]], "positions": [[-0.0, 1.936202, 7.0], [0.0, 0.0, 8.674731], [-0.0, 1.936202, 10.613473]]}, "relaxed": {"symbols": ["Se", "Mo", "Te"], "cell": [[3.423682, 0.0, 0.0], [-1.711841, 2.964995, 0.0], [0.0, 0.0, 17.458476]], "positions": [[-0.0, 1.976664, 7.0], [-0.0, 0.0, 8.606471], [-0.0, 1.976664, 10.458476]]}}, "alignment": "type II, with electrons in PtTeSe and holes in MoSeTe, 0.70 eV apart", "barriers_from_first_into_second_eV": {"electron": 0.891, "hole": -0.43}, "stack": {"principal_strains": [[0.0159, 0.0159], [-0.0151, -0.0151]], "spacing_A": 3.622, "rigid_binding_meV_per_A2": 16.59, "rise_of_second_sheet_by_the_dipole_eV": -0.309, "before_relaxing": {"symbols": ["Se", "Pt", "Te", "Se", "Pt", "Te", "Se", "Pt", "Te", "Se", "Mo", "Te", "Se", "Mo", "Te", "Se", "Mo", "Te", "Se", "Mo", "Te"], "cell": [[6.743628, 0.0, 0.0], [3.371814, 5.840153, 0.0], [0.0, 0.0, 23.614977]], "positions": [[2.247876, 0.0, 9.727501], [0.0, 0.0, 8.417557], [4.495753, 3.893436, 7.0], [5.61969, 1.946718, 9.727501], [3.371814, 1.946718, 8.417557], [4.495752, -0.0, 7.0], [2.247876, 3.893436, 9.727501], [6.743628, 3.893436, 8.417557], [1.123938, 1.946718, 7.0], [3.681815, 2.116717, 16.614977], [1.995907, 3.090077, 15.008506], [3.681815, 2.116717, 13.156501], [7.053629, 2.116717, 16.614977], [5.367721, 3.090077, 15.008506], [7.053629, 2.116717, 13.156501], [5.367722, 5.036794, 16.614977], [0.31, 0.17, 15.008506], [5.367722, 5.036794, 13.156501], [8.739536, 5.036794, 16.614977], [3.681814, 0.17, 15.008506], [8.739536, 5.036794, 13.156501]]}, "relaxed": {"symbols": ["Se", "Pt", "Te", "Se", "Pt", "Te", "Se", "Pt", "Te", "Se", "Mo", "Te", "Se", "Mo", "Te", "Se", "Mo", "Te", "Se", "Mo", "Te"], "cell": [[6.743628, 0.0, 0.0], [3.371814, 5.840153, 0.0], [0.0, 0.0, 23.791836]], "positions": [[2.252153, 0.008571, 9.665489], [-0.000625, 0.000578, 8.390717], [4.496946, 3.896334, 7.0], [5.61336, 1.947255, 9.671849], [3.371624, 1.947243, 8.379658], [4.496836, -0.001968, 7.000346], [8.993468, 3.88499, 9.669754], [6.74413, 3.892872, 8.388349], [7.865285, 1.946283, 7.001489], [3.681681, 2.116479, 16.791224], [1.996754, 3.091419, 15.16669], [3.679725, 2.116934, 13.285211], [7.054904, 2.11672, 16.791807], [5.368075, 3.086378, 15.167769], [7.058662, 2.117866, 13.2895], [5.367882, 5.035539, 16.791836], [0.3101, 0.171008, 15.168723], [5.365559, 5.029965, 13.297952], [8.739549, 5.037084, 16.791672], [3.680653, 0.170831, 15.167776], [8.737709, 5.04228, 13.292821]]}}, "run_times": ["r²SCAN+rVV10 relaxation of a free sheet in VASP, on 8×8 k-points (3 atoms): 278 s on 16 vCPUs (AMD EPYC).", "r²SCAN and HSE06 bands of a free sheet in VASP, on 12×12 k-points (3 atoms): 87 s on 16 vCPUs (Intel Xeon).", "r²SCAN bands of a free sheet with spin–orbit coupling in VASP, on 24×24 k-points (3 atoms): 518 s on 16 vCPUs (AMD EPYC).", "r²SCAN+rVV10 relaxation of a free sheet in VASP, on 9×9 k-points (3 atoms): 276 s on 16 vCPUs (Intel Xeon).", "r²SCAN and HSE06 bands of a free sheet in VASP, on 18×18 k-points (3 atoms): 312 s on 16 vCPUs (Intel Xeon).", "r²SCAN bands of a free sheet with spin–orbit coupling in VASP, on 36×36 k-points (3 atoms): 416 s on 16 vCPUs (Intel Xeon).", "r²SCAN+rVV10 search for the stack's spacing in VASP, on 3×3 k-points (21 atoms): 417 s on 16 vCPUs (Intel Xeon).", "r²SCAN+rVV10 relaxation of the stack in VASP, on 3×3 k-points (21 atoms): 561 s on 16 vCPUs (AMD EPYC).", "r²SCAN+rVV10 energy and dipole of the stack in VASP, on 3×3 k-points (21 atoms): 212 s on 16 vCPUs (AMD EPYC).", "r²SCAN+rVV10 energy and dipole of the stack's lower sheet in VASP, on 3×3 k-points (9 atoms): 129 s on 16 vCPUs (AMD EPYC).", "r²SCAN+rVV10 energy and dipole of the stack's upper sheet in VASP, on 3×3 k-points (12 atoms): 177 s on 16 vCPUs (AMD EPYC)."]}